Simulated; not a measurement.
{"formula": "Mn2P2O7", "space_group": "C2/m", "property": "the electronic and static permittivities, Born charges and optical vibrations at Γ", "method": {"name": "the dielectric response, starting from the crystal as relaxed in r²SCAN+rVV10", "program": "our DFT code", "run_in": "r²SCAN+rVV10, with HSE06's ε∞", "as_run": ["Our DFT code calculated the vibrations at Γ and the Born charges in r²SCAN+rVV10, from the forces and the Berry phases with atoms moved, for the relaxed crystal, in its magnetic order. Perturbation theory here doesn't take that functional with spin, so the electronic permittivity is HSE06's, on the same structure. In our tests HSE06's electronic permittivity was 5% below the measured one in MnO, and 7 to 25% below PBEsol+U's in four oxides."], "by_quantity": ["birefringence: HSE06, on the structure from r²SCAN+rVV10, of the electrons alone, at long wavelengths; in size", "electronic permittivity: HSE06, on the structure from r²SCAN+rVV10", "refractive index: HSE06, on the structure from r²SCAN+rVV10, of the electrons alone, at long wavelengths"], "in_general": "Perturbation theory gives the electronic permittivity and, except in most magnets, the Born charges. Where it can't take the ground state's functional, another stands in. Harmonic vibrations give the ions' part. Against measurements, r²SCAN's electronic permittivity was typically 5% off (HSE06's 2%), at worst 31% high or 66% low, and the top frequency 3%. Across 120 crystals, r²SCAN's static permittivity was typically 4% off below 20, and 21% above. Our DFT code gives the electrons' response and force constants. A repeat uses VASP. Our own scripts take slopes where runs give only forces or Berry phases, impose symmetry and sum rules, find the modes, and apply Gonze and Lee's formulas."}, "notes": ["Our DFT code calculated the vibrations at Γ and the Born charges in r²SCAN+rVV10, from the forces and the Berry phases with atoms moved, for the relaxed crystal, in its magnetic order. Perturbation theory here doesn't take that functional with spin, so the electronic permittivity is HSE06's, on the same structure. In our tests HSE06's electronic permittivity was 5% below the measured one in MnO, and 7 to 25% below PBEsol+U's in four oxides."], "values": {"electronic_permittivity": "2.92 (in HSE06, on the structure from r²SCAN+rVV10)", "static_permittivity": 9.2, "refractive_index": "1.709 (in HSE06, on the structure from r²SCAN+rVV10)", "birefringence": "0.027 (in HSE06, on the structure from r²SCAN+rVV10)", "lowest_optical_vibration_at_Γ_in_cm⁻¹": "89 (in r²SCAN+rVV10)", "highest_vibration_at_Γ_without_the_longitudinal_shift_in_cm⁻¹": "1106 (in r²SCAN+rVV10)", "highest_vibration_at_Γ_with_the_longitudinal_shift_in_cm⁻¹": 1222}, "structure": {"cell": {"a": 6.617, "b": 8.533, "c": 4.527, "beta": 102.62}, "sites": [["Mn", "4g", 0, 0.3077, 0], ["P", "4i", 0.2177, 0, 0.4092], ["O", "2c", 0, 0, 0.5], ["O", "4i", 0.3746, 0, 0.7098], ["O", "8j", 0.2271, 0.1483, 0.2251]], "relaxed_in": "r²SCAN+rVV10", "starting_structure": "a calculated one from the Materials Project"}, "notes_on_the_results": {"notes": ["Electronic permittivity ε∞, with the ions held: 2.92 along b, and from 2.87 to 2.97 in the plane of a and c, with a mean of 2.92. Well below the gap and above the vibrations, the mean gives a refractive index of 1.709, and the birefringence is 0.027.", "Born charges in e, as means over directions: Mn +2.49 (principal values +2.24, +2.58 and +2.64), P +3.97, O1 −2.11 (principal values −4.33, −1.04 and −0.97), O2 −1.83 (principal values −2.74, −1.53 and −1.24), O3 −1.78 (principal values −2.65, −1.59 and −1.11).", "Static permittivity, with the ions free and the cell held: 7.69 along b, and from 7.68 to 12.1 in the plane of a and c, with a mean of 9.16. Of the 6.24 that the ions add to the mean, 2.18 comes from the vibration at 156 cm⁻¹ (kinetic energy 61% Mn, 28% O and 11% P), 0.92 from that at 253 cm⁻¹ (53% Mn and 38% O) and 0.53 from that at 305 cm⁻¹ (50% O and 41% Mn). The lowest vibration that adds 0.1 or more is at 89 cm⁻¹ (89% O), and adds 0.44. The polar vibrations' mean frequency, weighted by what each adds and taken over inverse squares, is 177 cm⁻¹.", "Optical vibrations at Γ, without the longitudinal shift, run from 89 to 1106 cm⁻¹, and number 30. The lowest one's kinetic energy is 89% O, and the highest one's 91% O. With the field that a long polar wave brings, the highest frequency in any direction is 1222 cm⁻¹, and that vibration's kinetic energy is 58% O and 42% P.", "For comparison, the crystal was relaxed again and calculated wholly in PBEsol, with a U of 3.9 eV on Mn, without dispersion forces. Its volume there is 2.0% larger. That gives a mean electronic permittivity of 3.17 and a static one of 9.78, with the lowest vibration at 88 cm⁻¹."]}, "run_times": {"this_calculation": ["Our DFT code, r²SCAN+rVV10 finite-difference Γ-point phonons with their ground state (22 atoms, 40 k-points, spin-polarised): 25 min on 16 vCPUs (Intel Xeon).", "Our DFT code, r²SCAN+rVV10 single point with Berry-phase polarisation, 20 runs (22 atoms, 60 k-points, spin-polarised): 47 s to 2.4 min each on 16 vCPUs, summing to 29 min.", "Our DFT code, HSE06 single point (22 atoms, 12 k-points, spin-polarised): 20 s on 16 vCPUs (Intel Xeon).", "Our DFT code, HSE06 DFPT permittivity and Born charges with their ground state (22 atoms, 12 k-points, spin-polarised): 14 min on 16 vCPUs (Intel Xeon).", "Our DFT code, PBEsol+U single point (22 atoms, 40 k-points, spin-polarised): 10 s on 4 vCPUs (Intel Xeon).", "Our DFT code, PBEsol+U single point (22 atoms, 144 k-points, spin-polarised): 17 s on 16 vCPUs (Intel Xeon).", "Our DFT code, PBEsol+U relaxation (22 atoms, 40 k-points, spin-polarised, 6 steps): 13 s on 16 vCPUs (Intel Xeon).", "Our DFT code, PBEsol+U single point with band energies, 3 runs (22 atoms, 144 k-points, spin-polarised): from 8 s (bands at 10 k-points) to 22 s (bands at 100 k-points) on 16 vCPUs, summing to 43 s.", "Our DFT code, PBEsol+U DFPT Γ-point phonons, permittivity and Born charges with their ground state (22 atoms, 40 k-points, spin-polarised): 12 min on 16 vCPUs (Intel Xeon).", "Together these used 22 vCPU-hours."]}}